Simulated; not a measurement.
{"formula": "Nd4MnOSe6", "space_group": "P6_3mc", "property": "band gap and magnetic moments under pressure", "method": {"name": "r²SCAN, from cells of slightly less and more volume with the shape and atoms relaxed, at 0 K", "program": "our DFT code", "known_error": "In our tests of r²SCAN on nine mostly stiff crystals without moments, the gap's dE/d ln V was on average 1.0 eV from the measured one and its dE/dP 7 meV per GPa, though a soft crystal's error per GPa can be many times that, and those tests say nothing of a magnet's slopes; none of those tests used our PAW files with 4f in the core."}, "notes": ["With 4f held in the core, the band edges are those of the other electrons, and the real crystal may have a 4f level between them.", "The remaining notes are on the crystal's structure and ground state.", "Nd is calculated as trivalent, with its 4f electrons held in the core, so their moment and levels are left out. Its PAW file is pslibrary's, regenerated with an added f projector that was set by agreement with VASP.", "r²SCAN can choose the wrong magnetic order, or give one to a crystal that really has none."], "caution": "The crystal's structure or ground state is in some doubt; see the notes after the results.", "structure": {"cell": {"a": 9.671, "c": 7.012}, "sites": [["Nd", "2b", "1/3", "2/3", 0], ["Nd", "6c", 0.2008, 0.7992, 0.454], ["Mn", "2a", 0, 0, 0.2851], ["O", "2b", "1/3", "2/3", 0.3355], ["Se", "6c", 0.1266, 0.8734, 0.0587], ["Se", "6c", 0.4689, 0.5311, 0.7381]], "relaxed_in": "r²SCAN", "starting_structure": "a measured one from the Crystallography Open Database"}, "values": {"gap_slope_with_pressure_meV_per_GPa": -38.8, "gap_slope_with_log_volume_eV": 2.78, "least_direct_gap_slope_with_log_volume_eV": 2.21, "log_moment_slope_with_log_volume": 0.13, "hydrostatic_bulk_modulus_GPa": 71.6}, "ground_state": {"method": "r²SCAN", "program": "our DFT code", "energy_above_hull_meV_per_atom": 18, "band_gap_eV": 1.94, "magnetic_order_without_4f_moments": "antiferromagnetic"}, "notes_on_the_results": {"notes": ["With 2% less and more volume (steps of 0.02 in ln V), and the shape and atoms relaxed, in the same magnetic order, the pressure changes by +1.50 and −1.36 GPa, which is a bulk modulus of 71.6 GPa. Each 1% of volume changes a by 0.35% and c by 0.30%.", "The r²SCAN gap changes by −56 meV when squeezed and by +55 meV when stretched, so dE/d ln V is 2.78 eV and dE/dP is −38.8 meV per GPa.", "The least direct gap changes by −45 meV when squeezed and by +43 meV when stretched, so its dE/d ln V is 2.21 eV and its dE/dP is −30.8 meV per GPa.", "The integral of the spin density's size, which is 0.40 μB per atom, changes by −0.26% when squeezed and by +0.26% when stretched, so d ln m/d ln V is 0.13.", "The remaining notes are on the crystal's structure and ground state.", "Without a U, the gap in r²SCAN of a compound with moments on an open d shell can be several times too narrow."]}, "run_times": {"this_property": ["Our DFT code, r²SCAN relaxation in a fixed cell, 5 runs (24 atoms, 96 k-points, spin-polarised): from 59 s (1 step) to 2.2 min (5 steps) on 16 vCPUs, summing to 8.3 min.", "Our DFT code, r²SCAN single point with band energies, 3 runs (24 atoms, 96 k-points, spin-polarised): from 52 s to 90 s (both of those: bands at 24 k-points) on 16 vCPUs (AMD EPYC), summing to 3.4 min.", "Together these used 3.1 vCPU-hours."]}}